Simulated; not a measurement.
{"formula": "Sr2CoN", "space_group": "P4/mmm", "property": "optical response and colour of a metal", "method": {"name": "r²SCAN+rVV10", "program": "dft", "known_error": "In our tests on 21 metals, its reflectance near 633 nm missed the measured one by 4 percentage points in the median, but by 19 to 28 in copper, TiN and AuAl₂, and in an earlier test by 38 in VN."}, "notes": ["The spectrum is that of independent particles, without local fields or spin–orbit coupling. The free electrons' damping isn't calculated, but taken as 0.1 eV. The transitions between bands are smeared by 0.1 eV, and their lifetimes, which would smooth peaks and dips, are left out.", "A reflectance is a flat surface's at normal incidence, and the colour is that of its mirror reflection in daylight. They and ε are means over polarisations. The film is free-standing and has that mean ε, and the sunlight is AM1.5G. The sphere is far smaller than the wavelength, and a value for a range is a mean over photon energy.", "These are the figures of the magnetic order that is given, and can change much with that order. The plasma energy and colour can be far off if the moments are false.", "The lowest plasmon is taken as the first energy at which ε₁ rises through zero with an ε₂ under 2, or under 5 if that zero is sharp.", "The remaining notes are on the crystal's structure and ground state.", "Without a U, r²SCAN+rVV10 may turn an insulating nitride with moments into a metal: in our tests HSE06 opened a gap of over 0.3 eV in 12 of 40 such metals.", "r²SCAN+rVV10 can give a metal moments that are too large, or that the real one lacks, and can choose the wrong order.", "r²SCAN puts the magnetic metals Cr, Fe and Co too low in energy beside many of their compounds, so this crystal's energy above the hull may be too high."], "values": {"unscreened_plasma_energy_of_free_electrons_eV": 1.71, "polarisation_of_plasmon_and_onset": "across c", "lowest_plasmon_eV": null, "interband_onset_eV": null, "reflectance_percent": {"450 nm": 44, "550 nm": 43, "633 nm": 37, "650 nm": 35}, "permittivity_at_633_nm": {"ε1": 4.9, "ε2": 11}, "interband_ε2": {"0.5 eV": 30, "0.75 eV": 24, "1 eV": 16, "1.25 eV": 11, "1.5 eV": 8.5, "2 eV": 12, "3 eV": 4.9, "5 eV": 3.1}, "colour_CIELAB": {"L*": 71, "a*": -5, "b*": -2, "C*": 5}, "sunlight_absorbed_by_an_opaque_piece_percent": 57, "daylight_through_a_10_nm_film_percent": 37, "width_of_hyperbolic_range_eV": null, "absorption_of_a_small_sphere_in_water_um2_per_um3": {"400 to 700 nm": 28, "700 to 1350 nm": 12}, "mean_interband_ε2_from_800_to_2500_nm": 17}, "structure": {"cell": {"a": 5.308, "c": 3.552}, "sites": [["Sr", "2e", 0, 0.5, 0.5], ["Co", "1a", 0, 0, 0], ["N", "1b", 0, 0, 0.5]], "relaxed_in": "r²SCAN+rVV10", "starting_structure": "a calculated one from the Alexandria database"}, "ground_state": {"method": "r²SCAN+rVV10", "program": "dft", "energy_above_hull_meV_per_atom": 103, "magnetic_order": "antiferromagnetic"}, "notes_on_the_results": {"notes": ["The free electrons' plasma energy is 1.71 eV (1.8 across c and 1.6 along c). The plasmon is given for light polarised across c, where the crystal conducts best. That polarisation's ε₁ first rises through zero at 1.23 eV, but with an ε₂ of 6.4 that is too damped to count as a plasmon. That polarisation has no plasmon up to 24 eV. By axis, the lowest plasmons are: none under 8 eV (a zero at 1.23 eV is too damped) across c and 6.54 eV (a zero at 0.25 eV is too damped) along c.", "Up to 8 eV, the mean ε₂ of the transitions between bands has local peaks of 13 at 2.1 eV, 4.6 at 4.6 eV and 2.5 at 7.1 eV. For light polarised across c, the ε₂ of the transitions between bands is already over 1 at 0.3 eV, the lowest energy that is looked at, so no onset is given.", "At 633 nm, by axis, ε is 4.6 + 7.4i across c and 5.6 + 18i along c. Depending on the polarisation, the reflectance runs from 30 to 48%, a contrast of 19 points by the unrounded values.", "Between 0.5 and 5 eV, a small sphere of it in water absorbs with its most prominent peak at 4.84 eV, where its cross-section for each volume is 89 μm² per μm³ and ε is −1.0 + 2.7i for the polarisation that absorbs most. The sphere's plasmon needs ε₁ near −3.5 and a small ε₂.", "From 5.02 eV to 6.54 eV, ε₁ is negative for one polarisation and positive for another, and that is the widest of several such stretches. But to count as hyperbolic it has to be larger in size than ε₂ in both, and no such range is 0.05 eV wide. Within that stretch it comes nearest at 6.04 eV, where ε is 0.47 + 1.9i across c and −0.54 + 2.5i along c.", "The order of its spins splits polarisations that the structure makes alike, so its contrast between polarisations and any hyperbolic range may owe something to that order, and aren't given as values."]}, "run_times": {"this_property": ["r²SCAN+rVV10 single point with independent-particle optics (8 atoms, 1,440 k-points, 360-point k-mesh for the optics, 129 bands, k·p interpolation between the k-points, spin-polarised): 85 s on 16 vCPUs (AMD EPYC)."]}}